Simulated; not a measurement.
{"series": "Ions by the loss of X from WCl4X, in the gas", "what_changes": "the ligand X", "about": "These values are gathered from the members' own records, and the series may have further members that aren't given here. A pair of members is compared in the methods that have both. The methods disagree on it if two put it in opposite orders, each by more than any stated margin, and it's otherwise too close to tell if one is within that margin. Signs are counted likewise. A percentage is null where the mean size is within the margin. Agreement between methods doesn't show that they're right.", "quantities": [{"quantity": "the threshold at 0 K of dissociative attachment, with the electron on what is lost, in eV", "methods_and_checks": ["A threshold is the least energy that an electron has to bring for the parts at rest, with no barrier or resonance calculated, and a negative one means that the step gives out energy. Single points in PySCF, in a triple-zeta basis with diffuse functions (quadruple zeta for CCSD(T)), on ωB97X-D3(BJ) structures, with a shared spin–orbit shift and, unless the value is vertical, zero-point energy. A member may never have been made. Each ion has the lowest form that any start reached. Other isomers weren't searched for, and may lie lower. Thresholds of attachment aren't checked against measurements."], "members": [{"member": "e⁻ + WHCl4 → WCl4 + H⁻ (X = H)", "ωB97M-V": 1.06, "PBE0-D3(BJ)": 1.25, "r²SCAN-D4": 1.25, "B2GP-PLYP-D3(BJ)": 1.37, "CCSD(T)": 1.19}, {"member": "e⁻ + WFCl4 → WCl4 + F⁻ (X = F)", "ωB97M-V": 0.9, "PBE0-D3(BJ)": 1.01, "r²SCAN-D4": 1.21, "B2GP-PLYP-D3(BJ)": 0.99, "CCSD(T)": 0.95}, {"member": "e⁻ + WCl5 → WCl4 + Cl⁻ (X = Cl)", "ωB97M-V": -0.94, "PBE0-D3(BJ)": -0.74, "r²SCAN-D4": -0.65, "B2GP-PLYP-D3(BJ)": -0.63, "CCSD(T)": -0.79}, {"member": "e⁻ + WCl4Br → WCl4 + Br⁻ (X = Br)", "ωB97M-V": -1.3, "PBE0-D3(BJ)": -1.08, "r²SCAN-D4": -1.01, "B2GP-PLYP-D3(BJ)": -0.91, "CCSD(T)": -1.15}, {"member": "e⁻ + WCl4(NH2) → WCl4 + NH2⁻ (X = NH2, amido)", "ωB97M-V": 2.37, "PBE0-D3(BJ)": 2.55, "r²SCAN-D4": 2.58, "B2GP-PLYP-D3(BJ)": 2.58, "CCSD(T)": 2.43}, {"member": "e⁻ + WCl4(OH) → WCl4 + OH⁻ (X = OH, hydroxo)", "ωB97M-V": 1.75, "PBE0-D3(BJ)": 1.88, "r²SCAN-D4": 1.99, "B2GP-PLYP-D3(BJ)": 1.87, "CCSD(T)": 1.76}], "agreement": {"margin": 0.05, "all methods": {"on_each_member's_sign": {"agree": 6, "disagree": 0}, "on_each_pair's_order": {"agree": 14, "disagree": 0, "too_close_to_tell": 1}}, "PBE0-D3(BJ) against ωB97M-V": {"on_each_member's_sign": {"agree": 6, "disagree": 0}, "on_each_pair's_order": {"agree": 15, "disagree": 0}, "mean_difference": 0.172, "mean_absolute_difference_as_percent_of_the_mean_size": 12.4, "mean_absolute_difference_in_changes_between_members_as_percent_of_their_mean_size": 2.9}, "r²SCAN-D4 against ωB97M-V": {"on_each_member's_sign": {"agree": 6, "disagree": 0}, "on_each_pair's_order": {"agree": 14, "disagree": 0, "too_close_to_tell": 1}, "mean_difference": 0.255, "mean_absolute_difference_as_percent_of_the_mean_size": 18.4, "mean_absolute_difference_in_changes_between_members_as_percent_of_their_mean_size": 3.3}, "B2GP-PLYP-D3(BJ) against ωB97M-V": {"on_each_member's_sign": {"agree": 6, "disagree": 0}, "on_each_pair's_order": {"agree": 15, "disagree": 0}, "mean_difference": 0.238, "mean_absolute_difference_as_percent_of_the_mean_size": 17.2, "mean_absolute_difference_in_changes_between_members_as_percent_of_their_mean_size": 8.2}, "CCSD(T) against ωB97M-V": {"on_each_member's_sign": {"agree": 6, "disagree": 0}, "on_each_pair's_order": {"agree": 15, "disagree": 0}, "mean_difference": 0.0917, "mean_absolute_difference_as_percent_of_the_mean_size": 6.6, "mean_absolute_difference_in_changes_between_members_as_percent_of_their_mean_size": 4.0}}}, {"quantity": "the threshold at 0 K of dissociative ionisation, in eV", "methods_and_checks": ["A threshold is the least energy that an electron has to bring for the parts at rest, with no barrier or resonance calculated, and a negative one means that the step gives out energy. Single points in PySCF, in a triple-zeta basis with diffuse functions (quadruple zeta for CCSD(T)), on ωB97X-D3(BJ) structures, with a shared spin–orbit shift and, unless the value is vertical, zero-point energy. A member may never have been made. Each ion has the lowest form that any start reached. Other isomers weren't searched for, and may lie lower. The check that follows covers only the members that are marked as within it. On 16 measured thresholds of dissociative ionisation (of halomethanes, three hydrides and three carbonyls), ωB97M-V is off by a mean of 0.25 eV (2.1%), which passes the limit of 3% that was set beforehand, as do its trends."], "members": [{"member": "e⁻ + WHCl4 → WCl4⁺ + H + 2 e⁻ (X = H)", "ωB97M-V": 10.08, "PBE0-D3(BJ)": 9.93, "r²SCAN-D4": 9.89, "B2GP-PLYP-D3(BJ)": 9.86, "CCSD(T)": 10.04}, {"member": "e⁻ + WFCl4 → WCl4⁺ + F + 2 e⁻ (X = F)", "ωB97M-V": 12.49, "PBE0-D3(BJ)": 12.32, "r²SCAN-D4": 12.46, "B2GP-PLYP-D3(BJ)": 12.32, "CCSD(T)": 12.42}, {"member": "e⁻ + WCl5 → WCl4⁺ + Cl + 2 e⁻ (X = Cl)", "ωB97M-V": 10.9, "PBE0-D3(BJ)": 10.88, "r²SCAN-D4": 10.88, "B2GP-PLYP-D3(BJ)": 10.85, "CCSD(T)": 10.86}, {"member": "e⁻ + WCl4Br → WCl4⁺ + Br + 2 e⁻ (X = Br)", "ωB97M-V": 10.18, "PBE0-D3(BJ)": 10.27, "r²SCAN-D4": 10.27, "B2GP-PLYP-D3(BJ)": 10.31, "CCSD(T)": 10.24}, {"member": "e⁻ + WCl4(NH2) → WCl4⁺ + NH2 + 2 e⁻ (X = NH2, amido)", "ωB97M-V": 11.3, "PBE0-D3(BJ)": 11.18, "r²SCAN-D4": 11.07, "B2GP-PLYP-D3(BJ)": 11.21, "CCSD(T)": 11.28}, {"member": "e⁻ + WCl4(OH) → WCl4⁺ + OH + 2 e⁻ (X = OH, hydroxo)", "ωB97M-V": 11.71, "PBE0-D3(BJ)": 11.55, "r²SCAN-D4": 11.56, "B2GP-PLYP-D3(BJ)": 11.58, "CCSD(T)": 11.67}], "agreement": {"margin": 0.05, "all methods": {"on_each_member's_sign": {"agree": 6, "disagree": 0}, "on_each_pair's_order": {"agree": 15, "disagree": 0}}, "PBE0-D3(BJ) against ωB97M-V": {"on_each_member's_sign": {"agree": 6, "disagree": 0}, "on_each_pair's_order": {"agree": 15, "disagree": 0}, "mean_difference": -0.0883, "mean_absolute_difference_as_percent_of_the_mean_size": 1.1, "mean_absolute_difference_in_changes_between_members_as_percent_of_their_mean_size": 10.3}, "r²SCAN-D4 against ωB97M-V": {"on_each_member's_sign": {"agree": 6, "disagree": 0}, "on_each_pair's_order": {"agree": 15, "disagree": 0}, "mean_difference": -0.0883, "mean_absolute_difference_as_percent_of_the_mean_size": 1.1, "mean_absolute_difference_in_changes_between_members_as_percent_of_their_mean_size": 13.1}, "B2GP-PLYP-D3(BJ) against ωB97M-V": {"on_each_member's_sign": {"agree": 6, "disagree": 0}, "on_each_pair's_order": {"agree": 15, "disagree": 0}, "mean_difference": -0.0883, "mean_absolute_difference_as_percent_of_the_mean_size": 1.2, "mean_absolute_difference_in_changes_between_members_as_percent_of_their_mean_size": 12.6}, "CCSD(T) against ωB97M-V": {"on_each_member's_sign": {"agree": 6, "disagree": 0}, "on_each_pair's_order": {"agree": 15, "disagree": 0}, "mean_difference": -0.025, "mean_absolute_difference_as_percent_of_the_mean_size": 0.4, "mean_absolute_difference_in_changes_between_members_as_percent_of_their_mean_size": 4.2}}}, {"quantity": "the threshold at 0 K of dissociative attachment, with the electron on what remains, in eV", "methods_and_checks": ["A threshold is the least energy that an electron has to bring for the parts at rest, with no barrier or resonance calculated, and a negative one means that the step gives out energy. Single points in PySCF, in a triple-zeta basis with diffuse functions (quadruple zeta for CCSD(T)), on ωB97X-D3(BJ) structures, with a shared spin–orbit shift and, unless the value is vertical, zero-point energy. A member may never have been made. Each ion has the lowest form that any start reached. Other isomers weren't searched for, and may lie lower. Thresholds of attachment aren't checked against measurements."], "members": [{"member": "e⁻ + WHCl4 → WCl4⁻ + H (X = H)", "ωB97M-V": -0.47, "PBE0-D3(BJ)": -0.29, "r²SCAN-D4": -0.03, "B2GP-PLYP-D3(BJ)": -0.22, "CCSD(T)": -0.35}, {"member": "e⁻ + WFCl4 → WCl4⁻ + F (X = F)", "ωB97M-V": 1.94, "PBE0-D3(BJ)": 2.1, "r²SCAN-D4": 2.53, "B2GP-PLYP-D3(BJ)": 2.25, "CCSD(T)": 2.03}, {"member": "e⁻ + WCl5 → WCl4⁻ + Cl (X = Cl)", "note": "CCSD(T) is unsure, since its triples move it by 0.61 eV for this value.", "ωB97M-V": 0.35, "PBE0-D3(BJ)": 0.66, "r²SCAN-D4": 0.96, "B2GP-PLYP-D3(BJ)": 0.78, "CCSD(T)": 0.47}, {"member": "e⁻ + WCl4Br → WCl4⁻ + Br (X = Br)", "note": "CCSD(T) is unsure, since its triples move it by 0.62 eV for this value.", "ωB97M-V": -0.37, "PBE0-D3(BJ)": 0.05, "r²SCAN-D4": 0.35, "B2GP-PLYP-D3(BJ)": 0.23, "CCSD(T)": -0.15}, {"member": "e⁻ + WCl4(NH2) → WCl4⁻ + NH2 (X = NH2, amido)", "ωB97M-V": 0.74, "PBE0-D3(BJ)": 0.96, "r²SCAN-D4": 1.15, "B2GP-PLYP-D3(BJ)": 1.13, "CCSD(T)": 0.89}, {"member": "e⁻ + WCl4(OH) → WCl4⁻ + OH (X = OH, hydroxo)", "ωB97M-V": 1.15, "PBE0-D3(BJ)": 1.33, "r²SCAN-D4": 1.64, "B2GP-PLYP-D3(BJ)": 1.51, "CCSD(T)": 1.28}], "agreement": {"margin": 0.05, "all methods": {"on_each_member's_sign": {"agree": 4, "disagree": 1, "too_close_to_tell": 1}, "on_each_pair's_order": {"agree": 15, "disagree": 0}}, "PBE0-D3(BJ) against ωB97M-V": {"on_each_member's_sign": {"agree": 5, "disagree": 0, "too_close_to_tell": 1}, "on_each_pair's_order": {"agree": 15, "disagree": 0}, "mean_difference": 0.245, "mean_absolute_difference_as_percent_of_the_mean_size": 29.3, "mean_absolute_difference_in_changes_between_members_as_percent_of_their_mean_size": 10.2}, "r²SCAN-D4 against ωB97M-V": {"on_each_member's_sign": {"agree": 4, "disagree": 1, "too_close_to_tell": 1}, "on_each_pair's_order": {"agree": 15, "disagree": 0}, "mean_difference": 0.543, "mean_absolute_difference_as_percent_of_the_mean_size": 64.9, "mean_absolute_difference_in_changes_between_members_as_percent_of_their_mean_size": 12.7}, "B2GP-PLYP-D3(BJ) against ωB97M-V": {"on_each_member's_sign": {"agree": 5, "disagree": 1}, "on_each_pair's_order": {"agree": 15, "disagree": 0}, "mean_difference": 0.39, "mean_absolute_difference_as_percent_of_the_mean_size": 46.6, "mean_absolute_difference_in_changes_between_members_as_percent_of_their_mean_size": 12.6}, "CCSD(T) against ωB97M-V": {"on_each_member's_sign": {"agree": 6, "disagree": 0}, "on_each_pair's_order": {"agree": 15, "disagree": 0}, "mean_difference": 0.138, "mean_absolute_difference_as_percent_of_the_mean_size": 16.5, "mean_absolute_difference_in_changes_between_members_as_percent_of_their_mean_size": 4.4}}}]}